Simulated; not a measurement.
{"formula": "Na3NpBr6", "space_group": "P2_1/c", "property": "magnetic ground state among collinear orders", "method": {"name": "r²SCAN+U (U = 1 eV on Np)", "program": "dft", "known_error": "Our tests don't give its error for the magnetic order of a compound of Np or Pu, and it can choose the wrong order, or give one to a crystal that really has none."}, "notes": ["The moments are spins alone, and a site's is that within a sphere whose radius is about 0.4 of its atom's shortest bond.", "The values with spin–orbit coupling rest on a further run, with no atom moved and the spins started along c. All the others leave it out. A small change in an actinide's spin doesn't show that the coupling matters little.", "The moments on neptunium are the spins alone, without the orbital moment, which opposes the spin and is usually as large or larger. The real moments on neptunium, and their order, may be quite different, or they may vanish.", "This is the lowest state found from six collinear starts.", "With spin–orbit coupling a gap in r²SCAN+U is usually too narrow, so it needn't be nearer the real one than the gap without."], "caution": "Some of these results are doubtful; see the notes after them.", "structure": {"cell": {"a": 7.229, "b": 7.767, "c": 12.974, "beta": 122.01}, "sites": [["Na", "2a", 0, 0, 0], ["Na", "4e", 0.2024, 0.0894, 0.7383], ["Np", "2d", 0.5, 0, 0.5], ["Br", "4e", 0.101, 0.1813, 0.428], ["Br", "4e", 0.2441, 0.6854, 0.4163], ["Br", "4e", 0.4043, 0.0667, 0.2547]], "relaxed_in": "r²SCAN+U (U = 1 eV on Np)", "starting_structure": "a calculated one from the Alexandria database"}, "values": {"magnetic_order": "ferromagnetic", "kind_of_order_is_decided_in_this_method": false, "net_moment_μB_per_formula_unit": 4.0, "magnetisation_T": 0.15, "site_moments_μB": {"Np": 3.77}, "with_spin_orbit": {"sizes_of_spin_moments_μB": {"Np": 3.64}, "net_spin_moment_μB_per_formula_unit": 3.88}, "without_it_on_the_same_k_points": {"sizes_of_spin_moments_μB": {"Np": 3.77}, "net_spin_moment_μB_per_formula_unit": 4.0}}, "ground_state": {"method": "r²SCAN+U", "program": "dft", "energy_above_hull_meV_per_atom": 33}, "notes_on_the_results": {"notes": ["The magnetic order is undecided, since the lowest states are too close to rank with confidence. One of them has opposed spins and no net moment, and the values are for another. The spins lie 7.2 Å or more apart and hardly couple, so they would be paramagnetic at all but the lowest temperatures.", "The electrons with a U may settle in several states, and this is the lowest that a search found in this cell."]}}